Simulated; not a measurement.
{"material": "amorphous Zr₀.₈Ga₀.₂O₁.₉ on GaN", "family": "amorphous insulators on GaN and silicon carbide", "design": {"channel": "GaN", "host": "Zr", "guest": "Ga", "share": 0.2, "nitrogen": 0}, "what": "one cell of amorphous Zr₀.₈Ga₀.₂O₁.₉", "formula": "Ga8Zr32O76", "method": "Quenched from the melt with the learned potential PET-MAD, which also gave the vibrations, and relaxed with its cell in r²SCAN (our DFT code). The gap with vibrations is from one snapshot, so its difference from the gap at rest is noisy. A gap is at Γ. It passes over one filled level for every 20 anions, and up to as many empty ones that are spread over fewer than ten atoms. The optical permittivity is from r²SCAN in VASP.", "check_against_measurements": {"summary": "Barriers for holes were compared with 18 photoemission values from three groups, mostly of simple oxides on GaN. A change of insulator within one group's values was 0.63 eV off, against 1.03 eV for predicting no change, but among the metal oxides alone it was hardly better than predicting no change. Barriers for electrons failed the same check (1.6 eV off, no better than no change), and oxynitrides, the interface's own dipole and the other properties are unchecked.", "properties": {"barrier for holes": {"bar": "missed, with an error in a change of 0.63 eV, where 0.5 was allowed and predicting no change gives 1.03", "least_change_taken_as_resolved": "0.65 eV"}}, "failed": {"barrier for electrons": "an error in a change of 1.63 eV, against a bar of 0.50 and 1.60 for predicting no change"}}, "known_limit": "Against 12 measured cases on GaN and SiC, ten of this method's conduction edges were within about 0.8 eV, as often high as low. MgO's was about 3 eV too low, and that of an oxide of Al and Ti 1.5 eV too high. So a change in the barrier for electrons between insulators was no better than predicting none.", "caveats": ["By our own rule, a cell is partly crystallised if its cations' strongest Bragg peak is over half a perfect crystal's. Glassy ones have 0.15 to 0.4 of it, and some lie between.", "The hybrid's gaps of these glasses can miss those of real films by about 2 eV either way. Silica's is 9.9 eV against a measured 8.9 (Afanas'ev and Stesmans, 2000), and MgO's barriers on GaN are 2.3 eV for holes and 0.1 for electrons, against a measured 1.2 and 2.8 (Supardan and colleagues, 2019)."], "quench_ps": 14.4, "partly_crystallised": false, "density_g_cm3": 5.187, "optical_permittivity_zz": 4.317, "gap_ev": {"r2scan": 4.191, "hse06": 5.294, "dielectric_dependent_pbe0": 5.882, "dielectric_dependent_pbe0_with_vibrations": 5.46}, "cations": {"Ga": {"anions_around": 4.625, "median_bond_angstrom": 1.903}, "Zr": {"anions_around": 6.531, "median_bond_angstrom": 2.129}}, "largest_force_left_ev_angstrom": 0.054, "structure_from_learned_potential": {"lattice_angstrom": [[11.496, 0.0, 0.0], [0.0, 11.496, 0.0], [0.0, 0.0, 11.496]], "sites_fractional": [["O", 0.2433, 0.481, 0.2021], ["O", 0.7561, 0.2222, 0.3885], ["O", 0.3364, 0.3524, 0.7677], ["O", 0.7106, 0.4099, 0.2028], ["Zr", 0.4321, 0.8073, 0.3278], ["O", 0.5216, 0.5293, 0.0008], ["O", 0.451, 0.121, 0.7236], ["Zr", 0.2515, 0.8854, 0.7438], ["Zr", 0.0188, 0.506, 0.9278], ["Zr", 0.1936, 0.4282, 0.3875], ["O", 0.9884, 0.0039, 0.2493], ["Ga", 0.0078, 0.9343, 0.7304], ["Zr", 0.0946, 0.0446, 0.0037], ["O", 0.5671, 0.7542, 0.753], ["Zr", 0.8002, 0.1377, 0.5298], ["O", 0.2235, 0.168, 0.9434], ["Zr", 0.6214, 0.176, 0.7758], ["Zr", 0.5275, 0.9066, 0.8493], ["Zr", 0.3317, 0.8209, 0.0548], ["Zr", 0.9524, 0.6834, 0.3522], ["O", 0.9712, 0.6578, 0.5271], ["O", 0.6238, 0.1405, 0.5906], ["O", 0.147, 0.5408, 0.5733], ["O", 0.8748, 0.4338, 0.0164], ["Zr", 0.7121, 0.8263, 0.437], ["Zr", 0.9828, 0.5386, 0.6566], ["O", 0.7007, 0.6701, 0.124], ["O", 0.4477, 0.6275, 0.2866], ["O", 0.3058, 0.6481, 0.06], ["O", 0.5535, 0.9941, 0.0028], ["O", 0.5269, 0.8794, 0.4884], ["Ga", 0.4741, 0.5119, 0.4067], ["O", 0.7695, 0.621, 0.3765], ["O", 0.3436, 0.4826, 0.4983], ["O", 0.1304, 0.2392, 0.7177], ["O", 0.0956, 0.3913, 0.0411], ["Zr", 0.4799, 0.3935, 0.8869], ["Zr", 0.2339, 0.2927, 0.1155], ["O", 0.7449, 0.7469, 0.5955], ["O", 0.9262, 0.5506, 0.2235], ["O", 0.1946, 0.9324, 0.0964], ["O", 0.8464, 0.822, 0.32], ["O", 0.5568, 0.6295, 0.5117], ["O", 0.757, 0.9388, 0.1174], ["O", 0.0689, 0.6363, 0.0176], ["Zr", 0.7501, 0.295, 0.0588], ["O", 0.259, 0.7731, 0.2327], ["O", 0.1182, 0.9424, 0.8512], ["O", 0.5104, 0.1491, 0.3774], ["O", 0.3642, 0.3771, 0.0273], ["O", 0.7343, 0.1545, 0.9393], ["O", 0.0861, 0.8263, 0.4155], ["Zr", 0.2847, 0.505, 0.691], ["Zr", 0.2897, 0.1838, 0.7873], ["O", 0.7014, 0.8303, 0.9202], ["O", 0.9581, 0.1222, 0.9037], ["Zr", 0.4762, 0.0584, 0.5568], ["O", 0.9497, 0.9386, 0.025], ["O", 0.9686, 0.1757, 0.464], ["O", 0.7706, 0.9778, 0.4871], ["O", 0.5882, 0.3549, 0.7272], ["Ga", 0.5022, 0.1366, 0.0561], ["Zr", 0.165, 0.7145, 0.5223], ["O", 0.114, 0.1629, 0.1417], ["Ga", 0.5418, 0.6376, 0.878], ["O", 0.8919, 0.2492, 0.1594], ["O", 0.6127, 0.4257, 0.4401], ["O", 0.9297, 0.398, 0.7804], ["O", 0.4984, 0.7632, 0.9721], ["O", 0.0505, 0.3548, 0.2897], ["O", 0.8706, 0.8909, 0.7915], ["O", 0.8052, 0.4914, 0.609], ["O", 0.6656, 0.3702, 0.9235], ["O", 0.4541, 0.8676, 0.1606], ["Zr", 0.9976, 0.1766, 0.2887], ["Zr", 0.7698, 0.7439, 0.7655], ["Zr", 0.9647, 0.2169, 0.7669], ["Zr", 0.614, 0.291, 0.3151], ["O", 0.61, 0.817, 0.2926], ["O", 0.0298, 0.7744, 0.2063], ["Ga", 0.903, 0.8885, 0.1768], ["Zr", 0.1505, 0.9177, 0.282], ["O", 0.7946, 0.23, 0.7023], ["Ga", 0.9678, 0.4016, 0.1562], ["O", 0.1242, 0.6024, 0.3537], ["Zr", 0.4612, 0.7472, 0.6035], ["O", 0.3288, 0.1434, 0.5099], ["O", 0.2667, 0.2889, 0.2954], ["O", 0.2286, 0.0447, 0.6777], ["Ga", 0.7007, 0.5467, 0.5014], ["Zr", 0.1567, 0.6397, 0.1687], ["O", 0.1507, 0.3145, 0.5069], ["Zr", 0.7417, 0.4267, 0.7696], ["O", 0.9192, 0.635, 0.7845], ["O", 0.3438, 0.9037, 0.8936], ["O", 0.327, 0.9566, 0.3361], ["O", 0.4874, 0.2133, 0.9108], ["O", 0.6591, 0.0035, 0.7839], ["O", 0.1326, 0.5118, 0.7858], ["O", 0.1045, 0.8285, 0.6516], ["Zr", 0.4149, 0.5157, 0.1421], ["O", 0.6903, 0.5858, 0.8227], ["O", 0.4234, 0.9093, 0.6789], ["O", 0.4335, 0.5502, 0.7869], ["Zr", 0.7971, 0.9864, 0.9397], ["Zr", 0.343, 0.1341, 0.3245], ["Ga", 0.7602, 0.5603, 0.2169], ["O", 0.3321, 0.7513, 0.4705], ["O", 0.2958, 0.7036, 0.6797], ["O", 0.6127, 0.216, 0.1452], ["Zr", 0.6255, 0.8218, 0.1066], ["O", 0.4712, 0.4048, 0.2702], ["O", 0.1548, 0.0903, 0.368], ["O", 0.9798, 0.0736, 0.6524], ["O", 0.3697, 0.1534, 0.1447], ["Zr", 0.1375, 0.1482, 0.543]]}, "structure_after_r2scan": {"lattice_angstrom": [[11.435, 0.21, -0.077], [0.21, 11.576, -0.241], [-0.077, -0.241, 11.36]], "sites_fractional": [["O", 0.2514, 0.4858, 0.2111], ["O", 0.7904, 0.2049, 0.3812], ["O", 0.3327, 0.3335, 0.7699], ["O", 0.7257, 0.4073, 0.1929], ["Zr", 0.4264, 0.8078, 0.3246], ["O", 0.5181, 0.5274, 0.9884], ["O", 0.4526, 0.0994, 0.7422], ["Zr", 0.2386, 0.8934, 0.7436], ["Zr", 0.0169, 0.497, 0.9249], ["Zr", 0.1998, 0.442, 0.3887], ["O", 0.9829, 0.016, 0.262], ["Ga", 0.9855, 0.9299, 0.74], ["Zr", 0.0811, 0.0697, 0.0178], ["O", 0.5565, 0.7444, 0.7457], ["Zr", 0.8037, 0.1248, 0.5386], ["O", 0.2245, 0.1758, 0.9611], ["Zr", 0.6259, 0.1671, 0.7799], ["Zr", 0.5158, 0.9011, 0.8448], ["Zr", 0.318, 0.8239, 0.053], ["Zr", 0.9524, 0.692, 0.3499], ["O", 0.9698, 0.6625, 0.525], ["O", 0.6232, 0.123, 0.5933], ["O", 0.1454, 0.5426, 0.5607], ["O", 0.882, 0.4329, 0.0179], ["Zr", 0.7069, 0.8207, 0.4357], ["Zr", 0.981, 0.535, 0.6501], ["O", 0.6913, 0.6578, 0.1167], ["O", 0.4492, 0.6305, 0.2792], ["O", 0.2994, 0.648, 0.0568], ["O", 0.5668, 0.9896, 0.0022], ["O", 0.523, 0.8721, 0.491], ["Ga", 0.4853, 0.51, 0.3954], ["O", 0.7713, 0.6284, 0.3684], ["O", 0.3542, 0.4946, 0.4903], ["O", 0.1279, 0.2252, 0.7287], ["O", 0.103, 0.402, 0.0566], ["Zr", 0.4794, 0.3874, 0.8809], ["Zr", 0.2426, 0.2942, 0.1197], ["O", 0.7398, 0.729, 0.5895], ["O", 0.9339, 0.5566, 0.2195], ["O", 0.1843, 0.9456, 0.1009], ["O", 0.8436, 0.8282, 0.3212], ["O", 0.5541, 0.6296, 0.4996], ["O", 0.7529, 0.915, 0.1184], ["O", 0.0635, 0.6348, 0.0088], ["Zr", 0.7782, 0.2872, 0.0411], ["O", 0.2541, 0.7801, 0.2283], ["O", 0.104, 0.976, 0.8481], ["O", 0.5298, 0.1674, 0.3519], ["O", 0.3644, 0.3779, 0.0242], ["O", 0.7429, 0.1386, 0.9249], ["O", 0.0858, 0.836, 0.4175], ["Zr", 0.2785, 0.4721, 0.6707], ["Zr", 0.2909, 0.1739, 0.8046], ["O", 0.686, 0.8101, 0.9182], ["O", 0.9647, 0.1957, 0.9364], ["Zr", 0.475, 0.0389, 0.5736], ["O", 0.9351, 0.9746, 0.0291], ["O", 0.9855, 0.1898, 0.5042], ["O", 0.771, 0.9665, 0.4958], ["O", 0.574, 0.3392, 0.7212], ["Ga", 0.5198, 0.1374, 0.0586], ["Zr", 0.1588, 0.7188, 0.5245], ["O", 0.1163, 0.1783, 0.1603], ["Ga", 0.5268, 0.6307, 0.8639], ["O", 0.9023, 0.2586, 0.1725], ["O", 0.6319, 0.4283, 0.4336], ["O", 0.9228, 0.3965, 0.7739], ["O", 0.4807, 0.76, 0.9622], ["O", 0.0488, 0.3652, 0.3206], ["O", 0.8635, 0.8683, 0.8089], ["O", 0.8098, 0.4874, 0.5987], ["O", 0.6776, 0.3566, 0.9089], ["O", 0.446, 0.8684, 0.1554], ["Zr", 0.9891, 0.1879, 0.3155], ["Zr", 0.7603, 0.7276, 0.7647], ["Zr", 0.9602, 0.2173, 0.7702], ["Zr", 0.6411, 0.2916, 0.306], ["O", 0.6044, 0.8155, 0.2893], ["O", 0.0269, 0.7832, 0.201], ["Ga", 0.9026, 0.8989, 0.1818], ["Zr", 0.15, 0.9289, 0.2888], ["O", 0.7842, 0.2358, 0.6985], ["Ga", 0.977, 0.4023, 0.1672], ["O", 0.1274, 0.6141, 0.3505], ["Zr", 0.4447, 0.736, 0.5986], ["O", 0.3533, 0.1446, 0.5086], ["O", 0.2771, 0.2938, 0.3038], ["O", 0.2358, 0.0457, 0.6663], ["Ga", 0.7078, 0.5609, 0.4971], ["Zr", 0.1528, 0.641, 0.1627], ["O", 0.2029, 0.3363, 0.5423], ["Zr", 0.7319, 0.4132, 0.7463], ["O", 0.9152, 0.6281, 0.7836], ["O", 0.3325, 0.9176, 0.8959], ["O", 0.3299, 0.9655, 0.3363], ["O", 0.4954, 0.2127, 0.9164], ["O", 0.6521, 0.9857, 0.7816], ["O", 0.1265, 0.4955, 0.7728], ["O", 0.0896, 0.8326, 0.6589], ["Zr", 0.4172, 0.5174, 0.1358], ["O", 0.6789, 0.5735, 0.8089], ["O", 0.4131, 0.8988, 0.6797], ["O", 0.4202, 0.537, 0.7719], ["Zr", 0.7726, 0.9664, 0.944], ["Zr", 0.363, 0.14, 0.3214], ["Ga", 0.7655, 0.5571, 0.2078], ["O", 0.3231, 0.756, 0.4632], ["O", 0.2829, 0.7149, 0.6765], ["O", 0.6412, 0.2134, 0.1335], ["Zr", 0.6162, 0.809, 0.1028], ["O", 0.4883, 0.4069, 0.257], ["O", 0.1566, 0.1043, 0.3756], ["O", 0.9277, 0.0626, 0.6779], ["O", 0.3841, 0.156, 0.1422], ["Zr", 0.1663, 0.1708, 0.5466]]}, "run_times": ["r²SCAN and HSE06 on the channel's crystal in our DFT code (4 atoms): 11 s on 16 vCPUs (Intel Xeon).", "melt, quench and vibrations of the glass with PET-MAD, 6 runs (116 atoms): 1,118 to 2,377 s each on 4 vCPUs (AMD EPYC, Intel Xeon).", "r²SCAN relaxation of the glass in our DFT code, 6 runs (116 atoms): 289 to 874 s each on 16 vCPUs (AMD EPYC, Intel Xeon).", "levels of the glass in our DFT code, once with HSE06 and twice with dielectric-dependent PBE0, 6 runs (116 atoms): 383 to 644 s each on 16 vCPUs (AMD EPYC, Intel Xeon).", "melt and quench of the insulator on the channel with PET-MAD, 10 runs (293 atoms): 792 to 1,807 s each on 16 vCPUs (AMD EPYC, Intel Xeon).", "r²SCAN relaxation of the stack in our DFT code, 10 runs (383 atoms): 392 to 703 s each on 16 vCPUs (AMD EPYC, Intel Xeon)."]}